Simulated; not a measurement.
{"formula": "C11H17N5S2", "space_group": "P-1", "property": "band gap under pressure", "method": {"name": "r²SCAN+rVV10, from cells of slightly less and more volume with the shape and atoms relaxed, at 0 K", "program": "dft", "known_error": "In our tests of r²SCAN on nine mostly stiff crystals without moments, the gap's dE/d ln V was on average 1.0 eV from the measured one and its dE/dP 7 meV per GPa, though a soft crystal's error per GPa can be many times that."}, "notes": ["Its molecules, chains or layers are only weakly bound to one another, so the modulus, and any slope per GPa, is rough.", "The remaining notes are on the crystal's structure and ground state.", "In a crystal of molecules, the gap in r²SCAN+rVV10 was typically 35 to 45% narrower than by G₀W₀ in our tests."], "caution": "Some of these results are doubtful; see the notes after them.", "structure": {"cell": {"a": 7.833, "b": 8.142, "c": 11.668, "alpha": 86.84, "beta": 77.69, "gamma": 65.51}, "sites": [["C", "2i", 0.1149, 0.1334, 0.1319], ["C", "2i", 0.1225, 0.5034, 0.1888], ["C", "2i", 0.125, 0.2815, 0.0493], ["C", "2i", 0.1547, 0.6752, 0.18], ["C", "2i", 0.2172, 0.9095, 0.4066], ["C", "2i", 0.2456, 0.4611, 0.5159], ["C", "2i", 0.2551, 0.2751, 0.5288], ["C", "2i", 0.288, 0.0016, 0.588], ["C", "2i", 0.2981, 0.1595, 0.6216], ["C", "2i", 0.3644, 0.7816, 0.7307], ["C", "2i", 0.3668, 0.6082, 0.7628], ["H", "2i", 0.0298, 0.4643, 0.8031], ["H", "2i", -0.02, 0.38, 0.0458], ["H", "2i", 0.0511, 0.1875, 0.222], ["H", "2i", 0.026, 0.0743, 0.1055], ["H", "2i", 0.0691, 0.7623, 0.2576], ["H", "2i", 0.1097, 0.7484, 0.1028], ["H", "2i", 0.191, 0.8063, 0.461], ["H", "2i", 0.1209, 0.5586, 0.5755], ["H", "2i", 0.1645, 0.4293, 0.2669], ["H", "2i", 0.096, 0.985, 0.3658], ["H", "2i", 0.1984, 0.2262, 0.9604], ["H", "2i", 0.2348, 0.5033, 0.4264], ["H", "2i", 0.2569, 0.0254, 0.1302], ["H", "2i", 0.3047, 0.648, 0.174], ["H", "2i", 0.3296, 0.1878, 0.7017], ["H", "2i", 0.3464, 0.846, 0.3384], ["H", "2i", 0.3731, 0.4676, 0.535], ["N", "2i", 0.2203, 0.1963, 0.4433], ["N", "2i", 0.2239, 0.3837, 0.0836], ["N", "2i", 0.2388, 0.0333, 0.4803], ["N", "2i", 0.309, 0.8396, 0.6342], ["N", "2i", 0.3627, 0.4696, 0.7859], ["S", "2i", 0.4229, 0.8968, 0.8298], ["S", "2i", 0.4589, 0.2992, 0.0476]], "relaxed_in": "r²SCAN+rVV10", "starting_structure": "a measured one from the Crystallography Open Database"}, "values": {"gap_slope_with_pressure_meV_per_GPa": -31.9, "gap_slope_with_log_volume_eV": 0.38, "least_direct_gap_slope_with_log_volume_eV": 0.22, "hydrostatic_bulk_modulus_GPa": 11.9}, "ground_state": {"method": "r²SCAN+rVV10", "program": "dft", "energy_above_hull_meV_per_atom": 237, "band_gap_eV": 2.38, "magnetic_order": "none"}, "notes_on_the_results": {"notes": ["With 2% less and more volume (steps of 0.02 in ln V), and the shape and atoms relaxed, the pressure changes by +0.26 and −0.22 GPa, which is a bulk modulus of 11.9 GPa. Each 1% of volume changes a by 0.24%, b by 0.24% and c by 0.52%, and the angles too.", "The r²SCAN+rVV10 gap changes by −8 meV when squeezed and by +8 meV when stretched, so dE/d ln V is 0.38 eV and dE/dP is −31.9 meV per GPa.", "The least direct gap changes by −4 meV when squeezed and by +5 meV when stretched, so its dE/d ln V is 0.22 eV and its dE/dP is −18.2 meV per GPa.", "A slope of under 1 eV in the volume is within the method's error, so even its sign is unsure."]}, "run_times": {"this_property": ["r²SCAN+rVV10 relaxation in a fixed cell, 11 runs (70 atoms, 75 k-points): from 31 s (1 step) to 5.8 min (11 steps) on 16 vCPUs (Intel Xeon), summing to 31 min.", "r²SCAN+rVV10 single point with band energies, 3 runs (70 atoms, 18 k-points, bands at 22 k-points): 23 to 28 s each on 16 vCPUs (Intel Xeon), summing to 77 s.", "Together these used 8.6 vCPU-hours."]}}